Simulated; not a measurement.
{"formula": "Tl6ReCl12", "space_group": "R-3", "property": "relaxed structure and formation energy", "method": {"name": "r²SCAN+rVV10", "program": "our DFT code"}, "notes": ["The values with spin–orbit coupling rest on a further run, with no atom moved and the spins started along c. All the others leave it out. In our tests on six compounds, our DFT code and VASP differed by 0.01 eV per atom on average in the coupling's effect on the formation energy.", "The hull is built from a list of measured and predicted phases of these elements, in the same method. Most of those were relaxed by a learned potential and then loosely by DFT, which in a few left the potential's cell as it was.", "In our tests the cohesive energies of 22 transition metals missed by 0.4 eV per atom on average, and a compound carries its elements' errors in proportion.", "Without spin–orbit coupling, which lowers free atoms of Tl, Pb, Bi and Po, the cohesive energy is too high.", "The states at the Fermi level are averaged over about 0.1 eV.", "A label such as Cl1 counts that element's sites, in the structure's order.", "The formation energy is relative to hcp Tl, hcp Re and Cl₂ molecules.", "Our list of phases has no other structure of this formula, so none was compared.", "Without a U, r²SCAN+rVV10 can turn an insulating oxide or halide with moments into a metal.", "The magnetic orders were compared without spin–orbit coupling, which is strong on Re, and can change which is lowest.", "r²SCAN+rVV10 can give a metal moments that are too large, or that the real one lacks, and can choose the wrong order."], "values": {"formation_energy_eV_per_atom": -1.019, "energy_above_hull_meV_per_atom": 134, "cohesive_energy_eV_per_atom": 3.01, "band_gap_eV": 0.0, "states_at_fermi_level_per_eV_per_atom": 0.44, "unenhanced_sommerfeld_coefficient_mJ_per_K2_per_mol_of_atoms": 1.04, "density_g_per_cm3": 5.51, "volume_Å3_per_atom": 29.15, "magnetic_order": "ferromagnetic", "kind_of_order_is_decided_in_this_method": true, "net_moment_μB_per_formula_unit": 1.0, "formation_energy_with_spin_orbit_eV_per_atom": -0.965, "band_gap_with_spin_orbit_eV": 0.0, "states_at_fermi_level_with_spin_orbit_per_eV_per_atom": 0.43, "dimensions_of_bonding": 3, "is_polar": false, "nearest_neighbours_Å": {"Re–Cl": 2.33, "Tl–Cl": 2.9}, "neighbours": {"Tl": "7 Cl at 2.90 to 3.47 Å", "Re": "6 Cl at 2.33 Å [ReCl₆ octahedron]", "Cl1": "4 Tl at 2.90 to 3.08 Å", "Cl2": "1 Re at 2.33 Å and 3 Tl (1 at 3.30, 1 at 3.36 and 1 at 3.47 Å)"}, "lowest_mixture_of_other_formulas": [{"formula": "Tl2Cl3", "space_group": "Pnma", "share_of_atoms": 0.526, "formation_energy_eV_per_atom": -1.147, "structure_is_from": "the Materials Project"}, {"formula": "Tl2ReCl6", "space_group": "Fm-3m", "share_of_atoms": 0.474, "formation_energy_eV_per_atom": -1.159, "structure_is_from": "Alexandria"}], "energy_above_that_mixture_meV_per_atom": 134}, "structure": {"cell": {"a": 12.755, "c": 11.794}, "sites": [["Tl", "18f", 0.0482, 0.2746, 0.6206], ["Re", "3a", 0, 0, 0], ["Cl", "18f", 0.0364, 0.2033, 0.377], ["Cl", "18f", 0.068, 0.1722, 0.8876]], "relaxed_in": "r²SCAN+rVV10", "before_relaxation": {"source": "a calculated one from the Alexandria database", "space_group": "R-3", "cell": {"a": 13.1, "c": 13.415}, "sites": [["Tl", "18f", 0.0417, 0.2653, 0.6149], ["Re", "3a", 0, 0, 0], ["Cl", "18f", 0.0344, 0.2155, 0.3924], ["Cl", "18f", 0.0603, 0.1667, 0.901]]}}, "notes_on_the_results": {"notes": ["DFT reaches this structure both by itself and after a learned potential has taken the relaxation's first steps. No distortion of lower symmetry was looked for, except any that an order of spins or orbitals brings, so the crystal may be unstable against one.", "Through its 7 Cl, Tl shares edges with 8 Tl and 1 Re, and corners with 2 Tl and 1 Re. Through its 6 Cl, Re shares edges with 6 Tl, and corners with 6 Tl.", "Its Fermi level lies about 0.2 eV below a gap of about 0.9 eV, with 2 holes between them for every 19 atoms."], "on_the_method": {"known_error": "On compounds with a large volume per atom in our tests, it missed measured formation enthalpies by 0.06 eV per atom and volumes by 1.7% on average. Its competing phases and elements may have used any of our builds. Put on one zero, their energies agreed within 0.13 meV per atom in nine of ten, but about one magnetic run in fifty ended in another state."}}, "run_times": {"relaxation_and_ground_state": ["The learned potential PET-MAD, first guess at the structure, which DFT may not use (19 atoms): 12 s on 4 vCPUs (AMD EPYC).", "Our DFT code, r²SCAN+rVV10 single point, 16 runs: from 5 s (19 atoms, 54 k-points, light settings) to 69 s (76 atoms, 16 k-points, spin-polarised, light settings) on 16 vCPUs (Intel Xeon), summing to 5.8 min.", "Our DFT code, r²SCAN+rVV10 relaxation, 5 runs (spin-polarised): from 14 s (19 atoms, 54 k-points, 2 steps) to 2.1 min (38 atoms, 80 k-points, 4 steps) on 16 vCPUs (Intel Xeon), summing to 4.0 min.", "Our DFT code, r²SCAN+rVV10 single point with band energies, 2 runs (19 atoms, 160 k-points, spin-polarised): 40 s (bands at 17 k-points) and 48 s (bands at 78 k-points) on 16 vCPUs (Intel Xeon).", "Our DFT code, r²SCAN+rVV10 single point with density of states (19 atoms, 54 k-points, 432-point k-mesh for the density of states, spin-polarised): 36 s on 16 vCPUs (Intel Xeon).", "Our DFT code, r²SCAN+rVV10+SOC single point with density of states (19 atoms, 54 k-points, 432-point k-mesh for the density of states): 2.3 min on 16 vCPUs (Intel Xeon).", "Together these used 3.8 vCPU-hours."]}}